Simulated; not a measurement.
{"series": "Core levels after adsorption of MgCp2 on the bare nonpolar faces of hexagonal semiconductors", "what_changes": "the compound", "about": "These values are gathered from the members' own records, and the series may have further members that aren't given here. A pair of members is compared in the methods that have both. The methods disagree on it if two put it in opposite orders, each by more than any stated margin, and it's otherwise too close to tell if one is within that margin. Signs are counted likewise. A percentage is null where the mean size is within the margin. Agreement between methods doesn't show that they're right.", "quantities": [{"quantity": "Mg 2p3/2 binding energy from the clean face's vacuum level, in eV", "methods_and_checks": ["Plane-wave PAW DFT in VASP 6.6.1, as the difference of total energies with and without a core hole, corrected on a surface for the hole's periodic images. Each functional takes the same structure, which r²SCAN+rVV10 in our DFT code relaxed, mostly from a learned potential's proposal. Each element's binding energies are tied to one measured line, so the functionals' agreement on their size shows little, and it's their changes between members that test them. The runs have a frozen core, and on our test molecules r²SCAN's 2p shifts of Al, Si, P and S were on average 6 to 7% larger than all-electron PySCF's, by up to 0.6 eV, and some metals' were off by as large a share or more. A small shift whose initial- and final-state parts nearly cancel can be off by a larger one. A member with unlike atoms of an element gives the sort that its note names. Unless the quantity names an element, that atom can be of another element from one member to the next, as the one that binds comes first. Outside metals each face has its own zero, its vacuum level, so a change of binding energy between faces includes that of their potentials, and spectra wouldn't show it as it stands. Members can differ in their site and coverage, and their own records have the known errors."], "members": [{"member": "bare AlN(10-10)", "note": "2p3/2 of Mg in MgCp2, bonded to 4 C, and to 2 N and Al of the surface; its own record has a doubt; its sort is unchecked against measurements", "r²SCAN": 55.87, "HSE06": 55.87, "PBEsol": 55.63}, {"member": "bare GaN(10-10)", "note": "2p3/2 of Mg in MgCp2, bonded to 4 C, and to 2 N of the surface; its own record has a doubt; its sort is unchecked against measurements", "r²SCAN": 55.88, "HSE06": 55.86, "PBEsol": 55.65}], "agreement": {"margin": 0.1, "all methods": {"on_each_member's_sign": {"agree": 2, "disagree": 0}, "on_each_pair's_order": {"agree": 0, "disagree": 0, "too_close_to_tell": 1}}, "HSE06 against r²SCAN": {"on_each_member's_sign": {"agree": 2, "disagree": 0}, "on_each_pair's_order": {"agree": 0, "disagree": 0, "too_close_to_tell": 1}, "mean_difference": -0.01, "mean_absolute_difference_as_percent_of_the_mean_size": 0.0, "mean_absolute_difference_in_changes_between_members_as_percent_of_their_mean_size": null}, "PBEsol against r²SCAN": {"on_each_member's_sign": {"agree": 2, "disagree": 0}, "on_each_pair's_order": {"agree": 0, "disagree": 0, "too_close_to_tell": 1}, "mean_difference": -0.235, "mean_absolute_difference_as_percent_of_the_mean_size": 0.4, "mean_absolute_difference_in_changes_between_members_as_percent_of_their_mean_size": null}}}, {"quantity": "shift from free MgCp2's Mg bonded to 10 C, in eV", "methods_and_checks": ["Plane-wave PAW DFT in VASP 6.6.1, as the difference of total energies with and without a core hole, corrected on a surface for the hole's periodic images. Each functional takes the same structure, which r²SCAN+rVV10 in our DFT code relaxed, mostly from a learned potential's proposal. Each element's binding energies are tied to one measured line, so the functionals' agreement on their size shows little, and it's their changes between members that test them. The runs have a frozen core, and on our test molecules r²SCAN's 2p shifts of Al, Si, P and S were on average 6 to 7% larger than all-electron PySCF's, by up to 0.6 eV, and some metals' were off by as large a share or more. A small shift whose initial- and final-state parts nearly cancel can be off by a larger one. A member with unlike atoms of an element gives the sort that its note names. Unless the quantity names an element, that atom can be of another element from one member to the next, as the one that binds comes first. Outside metals each face has its own zero, its vacuum level, so a change of binding energy between faces includes that of their potentials, and spectra wouldn't show it as it stands. Members can differ in their site and coverage, and their own records have the known errors."], "members": [{"member": "bare AlN(10-10)", "note": "2p3/2 of Mg in MgCp2, bonded to 4 C, and to 2 N and Al of the surface; counted from free MgCp2's Mg bonded to 10 C; its own record has a doubt; its sort is unchecked against measurements", "r²SCAN": -0.79, "HSE06": -0.79, "PBEsol": -0.87}, {"member": "bare GaN(10-10)", "note": "2p3/2 of Mg in MgCp2, bonded to 4 C, and to 2 N of the surface; counted from free MgCp2's Mg bonded to 10 C; its own record has a doubt; its sort is unchecked against measurements", "r²SCAN": -0.79, "HSE06": -0.8, "PBEsol": -0.85}], "agreement": {"margin": 0.1, "all methods": {"on_each_member's_sign": {"agree": 2, "disagree": 0}, "on_each_pair's_order": {"agree": 0, "disagree": 0, "too_close_to_tell": 1}}, "HSE06 against r²SCAN": {"on_each_member's_sign": {"agree": 2, "disagree": 0}, "on_each_pair's_order": {"agree": 0, "disagree": 0, "too_close_to_tell": 1}, "mean_difference": -0.005, "mean_absolute_difference_as_percent_of_the_mean_size": 0.6, "mean_absolute_difference_in_changes_between_members_as_percent_of_their_mean_size": null}, "PBEsol against r²SCAN": {"on_each_member's_sign": {"agree": 2, "disagree": 0}, "on_each_pair's_order": {"agree": 0, "disagree": 0, "too_close_to_tell": 1}, "mean_difference": -0.07, "mean_absolute_difference_as_percent_of_the_mean_size": 8.9, "mean_absolute_difference_in_changes_between_members_as_percent_of_their_mean_size": null}}}, {"quantity": "C 1s binding energy from the clean face's vacuum level, in eV", "methods_and_checks": ["Plane-wave PAW DFT in VASP 6.6.1, as the difference of total energies with and without a core hole, corrected on a surface for the hole's periodic images. Each functional takes the same structure, which r²SCAN+rVV10 in our DFT code relaxed, mostly from a learned potential's proposal. Each element's binding energies are tied to one measured line, so the functionals' agreement on their size shows little, and it's their changes between members that test them. The runs have a frozen core, and on our test molecules r²SCAN's 2p shifts of Al, Si, P and S were on average 6 to 7% larger than all-electron PySCF's, by up to 0.6 eV, and some metals' were off by as large a share or more. A small shift whose initial- and final-state parts nearly cancel can be off by a larger one. A member with unlike atoms of an element gives the sort that its note names. Unless the quantity names an element, that atom can be of another element from one member to the next, as the one that binds comes first. Outside metals each face has its own zero, its vacuum level, so a change of binding energy between faces includes that of their potentials, and spectra wouldn't show it as it stands. Members can differ in their site and coverage, and their own records have the known errors."], "members": [{"member": "bare AlN(10-10)", "note": "1s of C in MgCp2, bonded to H and 2 C, and to Al of the surface; its own record has a doubt; its sort is unchecked against measurements", "r²SCAN": 289.64, "HSE06": 289.67, "PBEsol": 289.72}, {"member": "bare GaN(10-10)", "note": "1s of C in MgCp2, bonded to H and 2 C, and to Ga of the surface; its own record has a doubt; its sort is unchecked against measurements", "r²SCAN": 289.34, "HSE06": 289.33, "PBEsol": 289.44}], "agreement": {"margin": 0.1, "all methods": {"on_each_member's_sign": {"agree": 2, "disagree": 0}, "on_each_pair's_order": {"agree": 1, "disagree": 0}}, "HSE06 against r²SCAN": {"on_each_member's_sign": {"agree": 2, "disagree": 0}, "on_each_pair's_order": {"agree": 1, "disagree": 0}, "mean_difference": 0.01, "mean_absolute_difference_as_percent_of_the_mean_size": 0.0, "mean_absolute_difference_in_changes_between_members_as_percent_of_their_mean_size": 13.3}, "PBEsol against r²SCAN": {"on_each_member's_sign": {"agree": 2, "disagree": 0}, "on_each_pair's_order": {"agree": 1, "disagree": 0}, "mean_difference": 0.09, "mean_absolute_difference_as_percent_of_the_mean_size": 0.0, "mean_absolute_difference_in_changes_between_members_as_percent_of_their_mean_size": 6.7}}}, {"quantity": "shift from free MgCp2's C bonded to H, 2 C and Mg, in eV", "methods_and_checks": ["Plane-wave PAW DFT in VASP 6.6.1, as the difference of total energies with and without a core hole, corrected on a surface for the hole's periodic images. Each functional takes the same structure, which r²SCAN+rVV10 in our DFT code relaxed, mostly from a learned potential's proposal. Each element's binding energies are tied to one measured line, so the functionals' agreement on their size shows little, and it's their changes between members that test them. The runs have a frozen core, and on our test molecules r²SCAN's 2p shifts of Al, Si, P and S were on average 6 to 7% larger than all-electron PySCF's, by up to 0.6 eV, and some metals' were off by as large a share or more. A small shift whose initial- and final-state parts nearly cancel can be off by a larger one. A member with unlike atoms of an element gives the sort that its note names. Unless the quantity names an element, that atom can be of another element from one member to the next, as the one that binds comes first. Outside metals each face has its own zero, its vacuum level, so a change of binding energy between faces includes that of their potentials, and spectra wouldn't show it as it stands. Members can differ in their site and coverage, and their own records have the known errors."], "members": [{"member": "bare AlN(10-10)", "note": "1s of C in MgCp2, bonded to H and 2 C, and to Al of the surface; counted from free MgCp2's C bonded to H, 2 C and Mg; its own record has a doubt; its sort is unchecked against measurements", "r²SCAN": -0.33, "HSE06": -0.34, "PBEsol": -0.36}, {"member": "bare GaN(10-10)", "note": "1s of C in MgCp2, bonded to H and 2 C, and to Ga of the surface; counted from free MgCp2's C bonded to H, 2 C and Mg; its own record has a doubt; its sort is unchecked against measurements", "r²SCAN": -0.63, "HSE06": -0.68, "PBEsol": -0.64}], "agreement": {"margin": 0.1, "all methods": {"on_each_member's_sign": {"agree": 2, "disagree": 0}, "on_each_pair's_order": {"agree": 1, "disagree": 0}}, "HSE06 against r²SCAN": {"on_each_member's_sign": {"agree": 2, "disagree": 0}, "on_each_pair's_order": {"agree": 1, "disagree": 0}, "mean_difference": -0.03, "mean_absolute_difference_as_percent_of_the_mean_size": 6.3, "mean_absolute_difference_in_changes_between_members_as_percent_of_their_mean_size": 13.3}, "PBEsol against r²SCAN": {"on_each_member's_sign": {"agree": 2, "disagree": 0}, "on_each_pair's_order": {"agree": 1, "disagree": 0}, "mean_difference": -0.02, "mean_absolute_difference_as_percent_of_the_mean_size": 4.2, "mean_absolute_difference_in_changes_between_members_as_percent_of_their_mean_size": 6.7}}}, {"quantity": "shift from the substrate's own line, of a surface atom that the species has changed, in eV", "methods_and_checks": ["Plane-wave PAW DFT in VASP 6.6.1, as the difference of total energies with and without a core hole, corrected on a surface for the hole's periodic images. Each functional takes the same structure, which r²SCAN+rVV10 in our DFT code relaxed, mostly from a learned potential's proposal. Each element's binding energies are tied to one measured line, so the functionals' agreement on their size shows little, and it's their changes between members that test them. The runs have a frozen core, and on our test molecules r²SCAN's 2p shifts of Al, Si, P and S were on average 6 to 7% larger than all-electron PySCF's, by up to 0.6 eV, and some metals' were off by as large a share or more. A small shift whose initial- and final-state parts nearly cancel can be off by a larger one. A member with unlike atoms of an element gives the sort that its note names. Unless the quantity names an element, that atom can be of another element from one member to the next, as the one that binds comes first. Outside metals each face has its own zero, its vacuum level, so a change of binding energy between faces includes that of their potentials, and spectra wouldn't show it as it stands. Members can differ in their site and coverage, and their own records have the known errors."], "members": [{"member": "bare AlN(10-10)", "note": "2p3/2 of surface Al bonded to 3 N, and to C of the species; its own record has a doubt; its sort is unchecked against measurements", "r²SCAN": 0.82, "HSE06": 0.87, "PBEsol": 0.78}, {"member": "bare GaN(10-10)", "note": "2p3/2 of surface Ga bonded to 3 N, and to C of the species; its own record has a doubt; its sort is unchecked against measurements", "r²SCAN": 0.16, "HSE06": 0.19, "PBEsol": 0.15}], "agreement": {"margin": 0.1, "all methods": {"on_each_member's_sign": {"agree": 2, "disagree": 0}, "on_each_pair's_order": {"agree": 1, "disagree": 0}}, "HSE06 against r²SCAN": {"on_each_member's_sign": {"agree": 2, "disagree": 0}, "on_each_pair's_order": {"agree": 1, "disagree": 0}, "mean_difference": 0.04, "mean_absolute_difference_as_percent_of_the_mean_size": 8.2, "mean_absolute_difference_in_changes_between_members_as_percent_of_their_mean_size": 3.0}, "PBEsol against r²SCAN": {"on_each_member's_sign": {"agree": 2, "disagree": 0}, "on_each_pair's_order": {"agree": 1, "disagree": 0}, "mean_difference": -0.025, "mean_absolute_difference_as_percent_of_the_mean_size": 5.1, "mean_absolute_difference_in_changes_between_members_as_percent_of_their_mean_size": 4.5}}}]}